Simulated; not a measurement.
{"formula": "Hf3Cu", "space_group": "P4/mmm", "property": "Bader charges", "method": {"name": "r²SCAN, with Bader's analysis of the density", "program": "our DFT code", "known_error": "In our tests on over 100 crystals, our DFT code's and VASP's mean charges of an element differed by 0.01 e in the median, and by about 0.3 e at most, in perchlorates, where our DFT code's match a calculation with all the electrons."}, "notes": ["Sites are numbered by element in the order of the structure's list, and are given only where an element's atoms differ by 0.05 e or more.", "A Bader charge is not an oxidation state: in a salt it's usually smaller, and in an alloy it also counts how the atoms share the space.", "Our own script averages the atoms' charges, and gives any maximum of the density on a bond between two like atoms of a non-metal or metalloid to those atoms.", "Electrons between the atoms, as in an electride, count as an atom's unless the density has a maximum there.", "The values leave out spin–orbit coupling."], "values": {"mean_charges_e": {"Hf": 0.42, "Cu": -1.25}, "charges_of_unlike_sites_e": {"Hf1": 0.3, "Hf2": 0.47}, "mean_basin_volumes_Å3": {"Hf": 19.7, "Cu": 18.8}}, "structure": {"cell": {"a": 3.147, "c": 7.848}, "sites": [["Hf", "1a", 0, 0, 0], ["Hf", "2h", 0.5, 0.5, 0.2791], ["Cu", "1b", 0, 0, 0.5]], "relaxed_in": "r²SCAN", "starting_structure": "a calculated one from the Alexandria database"}, "ground_state": {"method": "r²SCAN", "program": "our DFT code", "energy_above_hull_meV_per_atom": 41, "magnetic_order": "none"}, "run_times": {"this_property": ["Our DFT code, r²SCAN single point with Bader charges (4 atoms, 2,700 k-points): 45 s on 4 vCPUs (Intel Xeon)."]}}